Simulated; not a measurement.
{"material": "amorphous AlSmO₃ on InGaAs₂", "family": "amorphous insulators on silicon, germanium and other cubic channels", "design": {"channel": "InGaAs2", "host": "Sm", "guest": "Al", "share": 0.5, "nitrogen": 0}, "what": "band alignment of amorphous AlSmO₃ and InGaAs₂(001), as the mean of 10 stacks", "method": "A stack is periodic, with two abrupt interfaces on InGaAs₂(001), and has no native oxide, interlayer, hydrogen or fixed charge. Both of the channel's faces end in Ga and In. The insulator has just enough extra anions to take the electrons of the faces' cut bonds. The channel is an unstrained, ordered cell of eight atoms, and not a random alloy. The insulator was melted and quenched between the faces by the learned potential PET-MAD, with every mass set to 25 u, under restraints that keep the channel whole, its back bonds free of anions, the anions apart and the film unpolarised. Then r²SCAN relaxed it for up to about eight steps at one k-point, with the channel's inner planes held, and lined up the two sides by the potentials at their atoms. The insulator's edges are medians over 6 cells of the glass alone, which PET-MAD quenched and r²SCAN relaxed. They are from PBE0 with 1/ε∞ of exact exchange, in one snapshot of PET-MAD's zero-point and 300 K vibrations. The channel's edges are HSE06's at r²SCAN's lattice, with the valence edge raised as spin–orbit coupling raises r²SCAN's. The code is our DFT code, but for the channel's lattice and spin–orbit shift and the glass's ε∞, which are VASP's. The optical permittivity is from r²SCAN in VASP.", "check_against_measurements": {"summary": "This method failed its check, against internal photoemission from one group on 12 channels and photoemission from seven groups on silicon. Between channels, a change in the insulator's conduction edge over the channel's valence edge was 0.68 eV off (root mean square), where 0.5 was allowed and predicting no change gives 0.70. A change of insulator was 0.69 eV off for electrons, against 0.64, and 0.87 for holes, against 0.92. Without silica, both were about twice as far off as predicting no change. Against internal photoemission, the conduction edges of insulators other than silica lay 0.5 eV too low on silicon, on average, and 0.5 eV too high on germanium. Barriers for holes were 0.7 eV too high on average, and Al₂O₃'s and HfO₂'s on silicon 0.9 to 2.3 eV too high. Nine of the alloy channels weren't compared, SiGe among them. The channel's gap, which the barrier for electrons subtracts, is unchecked, as are the density, the permittivity and the bonds.", "properties": {}}, "known_limit": "Where our DFT code holds a lanthanide's 4f shell in the core, it uses pslibrary's PAW files with an added f projector. That projector was set by agreement with VASP, so a repeat in VASP isn't wholly independent.", "caveats": ["The potential feels no long-range field, and it sets where the ions near the interface end up, and so the interface's dipole. Melting eight pairs again in r²SCAN moved their mean barriers by up to 0.7 eV, and the standard errors leave that out.", "A stack has a gap if r²SCAN gives it over 0.3 eV at its one k-point. The others are averaged in, and the mean is unsound if they are the majority.", "The learned potential treated Sm as Y. DFT has Sm with its 4f shell in the core, so the edges leave out any 4f levels.", "By our own rule, a cell is partly crystallised if its cations' strongest Bragg peak is over half a perfect crystal's. Glassy ones have 0.15 to 0.4 of it, and some lie between.", "The hybrid's gaps of these glasses can miss those of real films by about 2 eV either way. Silica's is 9.9 eV against a measured 8.9 (Afanas'ev and Stesmans, 2000)."], "against_photoemission": "This very pair wasn't compared. In the check's Al₂O₃ on InGaAs₂, the insulator's conduction edge over the channel's valence edge is 0.27 eV below one group's measured value, and the barrier for holes is 1.33 eV above what follows from that group's gap of the insulator. This design may miss by another amount.", "percent_of_stacks_with_a_gap": 100.0, "channel_gap_ev": 0.52, "values": {"electron_barrier_ev": 2.776, "hole_barrier_ev": 2.931, "insulator_gap_ev": 6.228, "density_g_cm3": 5.323, "optical_permittivity": 3.332}, "standard_errors_of_sampling": {"electron_barrier_ev": 0.105, "hole_barrier_ev": 0.1, "insulator_gap_ev": 0.105, "density_g_cm3": 0.064, "optical_permittivity": 0.025}, "standard_deviation_between_stacks_ev": 0.253, "with_the_glass_edges_from": {"r2scan": {"electron_barrier_ev": 2.057, "hole_barrier_ev": 1.65}, "hse06": {"electron_barrier_ev": 2.342, "hole_barrier_ev": 2.377}, "dielectric_dependent_pbe0_at_rest": {"electron_barrier_ev": 2.843, "hole_barrier_ev": 3.099}}, "partly_crystallised_but_counted_with_the_rest": {"stacks": "0 of 10", "cells_of_the_glass": "0 of 6"}, "definitions": "The barrier for holes is the channel's valence edge less the insulator's, and that for electrons is the insulator's conduction edge less the channel's. By our own rule, the glass's valence edge passes over one filled level for every 20 anions, which in oxides usually puts it 0.2 to 0.7 eV under the highest, and with nitrogen can put it further. Its conduction edge passes over up to as many empty levels that are spread over fewer than ten atoms.", "run_times": ["r²SCAN and HSE06 on the channel's crystal in our DFT code (8 atoms): 279 s on 16 vCPUs (AMD EPYC).", "melt, quench and vibrations of the glass with PET-MAD, 6 runs (105 atoms): 2,243 to 2,611 s each on 4 vCPUs (AMD EPYC).", "r²SCAN relaxation of the glass in our DFT code, 6 runs (105 atoms): 200 to 678 s each on 16 vCPUs (AMD EPYC, Intel Xeon).", "levels of the glass in our DFT code, once with HSE06 and twice with dielectric-dependent PBE0, 6 runs (105 atoms): 163 to 250 s each on 16 vCPUs (AMD EPYC).", "melt and quench of the insulator on the channel with PET-MAD, 10 runs (250 atoms): 831 to 1,536 s each on 16 vCPUs (AMD EPYC, Intel Xeon).", "r²SCAN relaxation of the stack in our DFT code, 10 runs (250 atoms): 314 to 713 s each on 16 vCPUs (AMD EPYC, Intel Xeon)."]}